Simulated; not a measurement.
{"formula": "NaGaF4", "space_group": "Pbcn", "property": "band gap", "method": {"name": "HSE06, without phonons or spin–orbit coupling, but for the values that name the coupling", "program": "dft"}, "values": {"band_gap_eV": 7.88, "gap_type": "direct", "valence_top_at": "Γ", "conduction_bottom_at": "Γ", "least_direct_gap_eV": 7.88, "band_gap_with_spin_orbit_eV": 7.87}, "structure": {"cell": {"a": 4.854, "b": 5.517, "c": 10.967}, "sites": [["Na", "4a", 0, 0, 0], ["Ga", "4c", 0, 0.3433, 0.25], ["F", "8d", 0.1582, 0.3278, 0.1], ["F", "8d", 0.2467, 0.0851, 0.3094]], "relaxed_in": "r²SCAN", "starting_structure": "a guess, made by putting other elements into another crystal's structure, and relaxing or resizing it with learned potentials"}, "ground_state": {"method": "r²SCAN", "program": "dft", "energy_above_hull_meV_per_atom": 0, "band_gap_eV": 6.38, "magnetic_order": "none"}, "notes_on_the_results": {"notes": ["The gap with spin–orbit coupling is HSE06's, less the 0.01 eV that the coupling takes from the gap in r²SCAN on this structure."], "on_the_method": {"known_error": "In our tests on 19 halides to which it gave over 6 eV, HSE06 was 2 eV narrower than the measured gap on average."}}, "run_times": {"this_property": ["HSE06 single point with band energies (24 atoms, 18 k-points, bands at 6 k-points): 30 s on 16 vCPUs (Intel Xeon).", "r²SCAN+SOC single point with band energies (24 atoms, 36 k-points, with a search for the band edges over many further k-points): 10 s on 16 vCPUs (AMD EPYC).", "Together these used 11 vCPU-minutes.", "Of these, the runs added for a study of the band edges with spin–orbit coupling (methods run: r²SCAN+SOC) used 2.7 vCPU-minutes.", "A calculation may also rest on runs that weren't added for it."]}}